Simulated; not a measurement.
{"formula": "Ba3Sr4Ag2", "space_group": "C2/m", "property": "relaxed structure and formation energy", "method": {"name": "r²SCAN", "program": "dft", "known_error": "On alloys and other crystals with few anions or none in our tests, it missed measured formation enthalpies by 0.05 eV per atom and volumes by 1.5% on average. Its competing phases and elements may have used any of our builds. Put on one zero, their energies agreed within 0.13 meV per atom in nine of ten, but about one magnetic run in fifty ended in another state."}, "notes": ["The hull is built from a list of measured and predicted phases of these elements, in the same method. Most of those were relaxed by a learned potential and then loosely by DFT, which in a few left the potential's cell as it was.", "In our tests the cohesive energies of 22 transition metals missed by 0.4 eV per atom on average, and a compound carries its elements' errors in proportion.", "The states at the Fermi level are averaged over about 0.1 eV.", "A label such as Ba1 counts that element's sites, in the structure's order.", "The formation energy is relative to bcc Ba, fcc Sr (ferromagnetic in r²SCAN, unlike the real metal; the moments lower that metal by about 8 meV per Sr atom) and fcc Ag.", "Our list of phases has no other structure of this formula, so none was compared.", "r²SCAN can give a metal moments that are too large, or that the real one lacks, and can choose the wrong order."], "caution": "Some of these results are doubtful; see the notes after them.", "values": {"formation_energy_eV_per_atom": -0.111, "energy_above_hull_meV_per_atom": 29, "cohesive_energy_eV_per_atom": 2.23, "band_gap_eV": 0.0, "states_at_fermi_level_per_eV_per_atom": 0.69, "unenhanced_sommerfeld_coefficient_mJ_per_K2_per_mol_of_atoms": 1.64, "density_g_per_cm3": 3.58, "volume_Å3_per_atom": 50.37, "magnetic_order": "antiferromagnetic", "kind_of_order_is_decided_in_this_method": true, "net_moment_μB_per_formula_unit": 0.0, "dimensions_of_bonding": 3, "is_polar": false, "nearest_neighbours_Å": {"Ag–Ag": 2.87, "Sr–Ag": 3.27, "Ba–Ag": 3.77, "Ba–Sr": 4.26}, "neighbours": {"Ba1": "6 Sr (2 at 4.39 and 4 at 4.42 Å) and 6 Ba (4 at 4.49 and 2 at 4.61 Å) [cuboctahedron]", "Ba2": "1 Ag at 3.77 Å, 7 Sr at 4.26 to 4.61 Å and 4 Ba (2 at 4.49 and 2 at 4.61 Å)", "Sr1": "3 Ag (2 at 3.32 and 1 at 3.45 Å), 6 Sr at 4.22 to 4.61 Å and 5 Ba (2 at 4.28, 1 at 4.39 and 2 at 4.61 Å)", "Sr2": "3 Ag (2 at 3.27 and 1 at 3.38 Å), 3 Sr (2 at 4.22 and 1 at 4.35 Å) and 5 Ba (2 at 4.26, 2 at 4.42 and 1 at 4.47 Å)", "Ag": "2 Ag at 2.87 Å (107° apart), 6 Sr at 3.27 to 3.45 Å and 1 Ba at 3.77 Å"}, "lowest_mixture_of_other_formulas": [{"formula": "Sr3Ag2", "space_group": "R-3", "share_of_atoms": 0.556, "formation_energy_eV_per_atom": -0.236, "structure_is_from": "the Materials Project"}, {"formula": "Ba13Sr2", "space_group": "P-1", "share_of_atoms": 0.303, "formation_energy_eV_per_atom": -0.022, "structure_is_from": "Alexandria"}, {"formula": "BaSr", "space_group": "C2/m", "share_of_atoms": 0.141, "formation_energy_eV_per_atom": -0.016, "structure_is_by_analogy": true}], "energy_above_that_mixture_meV_per_atom": 29}, "structure": {"cell": {"a": 19.535, "b": 4.606, "c": 10.799, "beta": 111.07}, "sites": [["Ba", "2a", 0, 0, 0], ["Ba", "4i", 0.3812, 0, 0.218], ["Sr", "4i", 0.0955, 0, 0.4354], ["Sr", "4i", 0.301, 0, 0.7746], ["Ag", "4i", 0.2745, 0, 0.448]], "relaxed_in": "r²SCAN", "before_relaxation": {"source": "a calculated one from the Alexandria database", "space_group": "C2/m", "cell": {"a": 19.304, "b": 4.592, "c": 10.629, "beta": 109.53}, "sites": [["Ba", "2a", 0, 0, 0], ["Ba", "4i", 0.3885, 0, 0.2265], ["Sr", "4i", 0.096, 0, 0.4296], ["Sr", "4i", 0.2987, 0, 0.7849], ["Ag", "4i", 0.2763, 0, 0.4437]]}}, "notes_on_the_results": {"notes": ["DFT reaches this structure both by itself and after a learned potential has taken the relaxation's first steps. No distortion of lower symmetry was looked for, except any that an order of spins or orbitals brings, so the crystal may be unstable against one.", "Against the structure on which the magnetic orders were first compared, the lowest one's relaxation strains the crystal by up to 2.4% and shifts atoms by up to 0.13 Å."]}, "run_times": {"relaxation_and_ground_state": ["The learned potential PET-MAD, first guess at the structure, which DFT may not use (9 atoms): 15 s on 4 vCPUs (AMD EPYC).", "r²SCAN single point, 3 runs (9 atoms): from 25 s (80 k-points, light settings) to 79 s (24 k-points, spin-polarised) on 4 vCPUs, summing to 2.7 min.", "r²SCAN single point, 8 runs (spin-polarised, light settings): from 19 s (9 atoms, 96 k-points) to 3.1 min (18 atoms, 48 k-points) on 16 vCPUs (AMD EPYC), summing to 8.9 min.", "r²SCAN relaxation, 5 runs (spin-polarised): from 33 s (9 atoms, 36 k-points, 4 steps) to 2.9 min (18 atoms, 120 k-points, 4 steps) on 16 vCPUs (AMD EPYC), summing to 6.6 min.", "r²SCAN relaxation (18 atoms, 108 k-points, spin-polarised, 9 steps): 31 min on 32 vCPUs (Intel Xeon).", "r²SCAN single point with band energies, 2 runs (18 atoms, 108 k-points, bands at 108 k-points, spin-polarised): 2.5 to 3.6 min each on 16 vCPUs (AMD EPYC).", "r²SCAN single point with band energies (18 atoms, 108 k-points, bands at 108 k-points, spin-polarised): 22 min on 16 vCPUs (AMD EPYC).", "r²SCAN single point with band energies (18 atoms, 108 k-points, bands at 108 k-points, spin-polarised): 8.0 min on 32 vCPUs (AMD EPYC).", "Together these used 32 vCPU-hours."]}}